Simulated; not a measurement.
{"formula": "LiPdCl4", "space_group": "P-1", "property": "electric field gradients and quadrupole couplings", "method": {"name": "r²SCAN+rVV10", "program": "dft", "known_error": "In our tests on 74 crystals, none a known magnet or with a U, 83 quadrupole couplings lay typically 10% from the measured ones, but small ones can be far off, and in four salts with nearly degenerate d orbitals Fe's Mössbauer splittings were mostly 1.6 to 3 times too large."}, "notes": ["The gradients are for atoms at rest. Vzz is the tensor's principal value of largest size. A coupling is the size of eQVzz/h, for the isotope's tabulated quadrupole moment Q (Stone, IAEA, INDC(NDS)-0833, 2021). A site's number counts its element's sites in the structure's order.", "The gradients are those of the magnetic state, whose order, uneven filling of the orbitals or slight distortion can give a site a gradient or an asymmetry that the structure's symmetry forbids. Where it makes a site's atoms differ, the largest is given. An NQR line leaves out the hyperfine field of that order, which would split it.", "The remaining notes are on the crystal's structure and ground state.", "Without a U, the gap in r²SCAN+rVV10 of a compound with moments on an open d shell can be several times too narrow.", "r²SCAN+rVV10 can choose the wrong magnetic order, or give one to a crystal that really has none."], "caution": "Some of these results are doubtful; see the notes after them.", "values": {"sites": {"Li": {"Vzz_1e21_V_per_m2": 0.034, "asymmetry": 0.83, "isotope": "7Li", "quadrupole_coupling_size_MHz": 0.033, "highest_NQR_line_MHz": 0.018}, "Pd": {"Vzz_1e21_V_per_m2": null}, "Cl1": {"Vzz_1e21_V_per_m2": -16.0, "asymmetry": 0.79, "Vzz_axis": "towards a neighbouring Li", "isotope": "35Cl", "quadrupole_coupling_size_MHz": 31.5, "highest_NQR_line_MHz": 17.3}, "Cl2": {"Vzz_1e21_V_per_m2": 23.3, "asymmetry": 0.01, "Vzz_axis": "towards a neighbouring Pd", "isotope": "35Cl", "quadrupole_coupling_size_MHz": 46.1, "highest_NQR_line_MHz": 23.0}}}, "structure": {"cell": {"a": 3.619, "b": 6.125, "c": 5.963, "alpha": 101.05, "beta": 104.42, "gamma": 91.13}, "sites": [["Li", "1a", 0, 0, 0], ["Pd", "1e", 0.5, 0.5, 0], ["Cl", "2i", 0.1375, 0.387, 0.2424], ["Cl", "2i", 0.3982, 0.1435, 0.7648]], "relaxed_in": "r²SCAN+rVV10", "starting_structure": "a calculated one from the Alexandria database"}, "ground_state": {"method": "r²SCAN+rVV10", "program": "dft", "energy_above_hull_meV_per_atom": 20, "magnetic_order": "antiferromagnetic"}, "notes_on_the_results": {"notes": ["In 10²¹ V/m², Vzz comes out as −5.17 (asymmetry 0.06) at Pd. That isn't given as a value, since it's what is left of large parts that cancel, on which our codes have disagreed.", "By Löwdin's projections, Cl1's p orbital along the axis of Vzz holds 1.95 electrons, and the two across it 1.70 each on average; Cl2's p orbital along the axis of Vzz holds 1.56 electrons, and the two across it 1.95 each on average. These counts move charge from anions to cations, so they compare only between sites with like neighbours, and to about 0.03 electron. In our tests such counts followed large changes of a gradient, but not always those of about 10%.", "Where the asymmetry is near 1, Vzz's sign and axis say little."]}, "run_times": {"this_property": ["r²SCAN+rVV10 single point with electric field gradients (24 atoms, 96 k-points, spin-polarised): 58 s on 16 vCPUs (Intel Xeon).", "r²SCAN+rVV10 single point (24 atoms, 96 k-points, spin-polarised): 2.1 min on 16 vCPUs (Intel Xeon).", "Together these used 49 vCPU-minutes."]}}